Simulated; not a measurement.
{"material": "monolayer WSSe (S side down) on Ta(110)", "family": "contacts to monolayer semiconductors", "design": {"channel": "S-down-WSSe", "contact": "Ta", "face": null}, "system": "monolayer WSSe (S side down) on Ta(110)", "channel": "WSSe (S side down)", "contact": "Ta", "contact_structure": "bcc", "contact_face": "(110)", "method": "One unstrained sheet on a slab of the contact, relaxed in r²SCAN+rVV10 by our DFT code, with 0.1 eV of Gaussian smearing, from a structure that the learned potential PET-MAD had chosen and relaxed. The free sheet's HSE06 band edges, with spin–orbit shifts from r²SCAN in VASP, are placed by the electrostatic potential at the sheet's innermost atoms. The values are the cells' weighted mean.", "check_against_measurements": {"summary": "Against published spectra of 18 monolayers on clean conductors (such as those of Bruix et al.), hole barriers were 0.20 eV off (root mean square, and 0.64 at worst), and the change from one channel to another 0.13 eV off, while three monolayer transistors' electron barriers (Xing et al. and Liu et al.) were 0.16 to 0.63 eV under the calculated ones. The change from one contact to another is much less sure: in those spectra it was 0.23 eV off, no better than predicting no change (0.20), and in devices, mostly of thicker flakes that were calculated as one sheet, it was 0.34 eV off against 0.42, a gain that rests on one laboratory's series, with only 5 of 14 large calculated changes measured at half their size or more. One more measured contact gave no result, as its relaxation didn't settle. A later comparison, with one spectrum each of MoSSe, WSSe, PtTe₂, phosphorene, arsenene and PbI₂ (such as that of Sakano et al.), was worse: their hole barriers were 0.38 eV off (0.73 for phosphorene), and a change of channel 0.41 eV, against 0.73 for predicting none. Beyond those, only the dichalcogenides of Mo and W, PtSe₂, InSe and GaSe were compared. The other properties, the metallic compounds and most of the other contacts weren't.", "properties": {"electron barrier": {"bar": "missed, with an error of 0.23 eV in a change of contact in spectra, against 0.20 for predicting no change, though it met the bar in devices and, over all the spectra, for a change of channel", "least_change_taken_as_resolved": "0.45 eV"}, "hole barrier": {"bar": "missed, with an error of 0.23 eV in a change of contact in spectra, against 0.20 for predicting no change, though it met the bar in devices and, over all the spectra, for a change of channel", "least_change_taken_as_resolved": "0.45 eV"}}, "failed": {"a barrier's change between two contacts, against spectra": "an error in a change of 0.23 eV, against a bar of 0.40 and 0.20 for predicting no change, though it beat that against devices"}}, "limits": "This is an ideal, clean and static contact to an undoped sheet, unlike a metal that is evaporated straight onto one. The free sheet's edges are moved rigidly, which leaves out the contact's screening of the gap and the mixing of their states. Barriers read from transistors can be far lower. Only pure Fe, Co and Ni have spin, and no charge density wave is looked for. The sheet can shift one thin slab's work function by up to about 0.3 eV.", "notes": ["its edges are moved with the potential at its middle, so once carriers enter a band that lies on one side, the barriers can be off by about 0.3 eV"], "caution": "Some of these results are doubtful; see the notes after them.", "definitions": "The electron barrier is the sheet's conduction edge less the Fermi level, and the hole barrier the Fermi level less its valence edge. The spacing is between the two facing planes of atoms. The work of separation parts the two without letting either relax.", "free_sheet": {"structure": "Janus 2H", "lattice_A": [3.233, 3.233], "ionisation_energy_eV": 5.964, "electron_affinity_eV": 4.034}, "values": {"electron_barrier_eV": 0.685, "hole_barrier_eV": 1.245, "work_function_of_slab_underside_eV": 4.982, "vacuum_level_change_on_adding_sheet_eV": -1.019, "rigid_work_of_separation_J_per_m2": 1.787, "spacing_between_outer_planes_A": 2.237}, "cells": [{"contact_thickness": "4 planes", "contact_strains": [0.0011, -0.0191], "area_A2": 45.26, "weight": 0.5, "values": {"electron_barrier_eV": 0.689, "hole_barrier_eV": 1.241, "work_function_of_slab_underside_eV": 4.974, "vacuum_level_change_on_adding_sheet_eV": -1.01, "rigid_work_of_separation_J_per_m2": 1.783, "spacing_between_outer_planes_A": 2.237}, "largest_force_eV_per_A": 0.028, "structure_from_learned_potential": {"cell_A": [[0.0, 5.6, 0.0], [-8.082, -2.8, 0.0], [0.0, 0.0, 26.505]], "symbols": ["W", "S", "Se", "W", "S", "Se", "W", "S", "Se", "W", "S", "Se", "W", "S", "Se", "Ta", "Ta", "Ta", "Ta", "Ta", "Ta", "Ta", "Ta", "Ta", "Ta", "Ta", "Ta", "Ta", "Ta", "Ta", "Ta", "Ta", "Ta", "Ta", "Ta", "Ta", "Ta", "Ta", "Ta"], "positions_A": [[-9.026, 2.109, 17.762], [-8.995, 4.006, 16.087], [-9.028, 3.992, 19.42], [-5.804, 2.112, 17.82], [-5.762, 3.987, 16.309], [-5.822, 3.997, 19.503], [-7.408, 4.958, 17.77], [-7.382, 6.826, 16.137], [-7.432, 6.792, 19.485], [-2.574, 2.125, 17.753], [-2.598, 4.018, 16.24], [-2.527, 3.971, 19.486], [-4.165, 4.927, 17.848], [-4.222, 6.731, 16.236], [-4.159, 6.811, 19.505], [-5.362, 0.957, 13.966], [-2.689, 1.875, 14.156], [0.025, 2.777, 13.944], [-5.432, -1.841, 13.877], [-2.682, -0.951, 13.855], [0.004, -0.031, 14.01], [-6.735, 1.867, 11.647], [-4.041, 2.8, 11.647], [-1.347, 3.733, 11.647], [-6.735, -0.933, 11.647], [-4.041, 0.0, 11.647], [-1.347, 0.933, 11.647], [0.0, 0.0, 9.242], [-5.388, -1.867, 9.242], [-2.694, -0.933, 9.242], [0.0, 2.8, 9.242], [-5.388, 0.933, 9.242], [-2.694, 1.867, 9.242], [-1.347, 0.933, 7.0], [-6.735, -0.933, 7.0], [-4.041, 0.0, 7.0], [-1.347, 3.733, 7.0], [-6.735, 1.867, 7.0], [-4.041, 2.8, 7.0]]}, "structure_after_dft": {"cell_A": [[0.0, 5.6, 0.0], [-8.082, -2.8, 0.0], [0.0, 0.0, 26.505]], "symbols": ["W", "S", "Se", "W", "S", "Se", "W", "S", "Se", "W", "S", "Se", "W", "S", "Se", "Ta", "Ta", "Ta", "Ta", "Ta", "Ta", "Ta", "Ta", "Ta", "Ta", "Ta", "Ta", "Ta", "Ta", "Ta", "Ta", "Ta", "Ta", "Ta", "Ta", "Ta", "Ta", "Ta", "Ta"], "positions_A": [[-9.066, 2.133, 17.797], [-9.02, 4.026, 16.041], [-9.083, 4.028, 19.444], [-5.874, 2.13, 17.838], [-5.813, 4.012, 16.323], [-5.871, 4.025, 19.519], [-7.457, 4.994, 17.794], [-7.428, 6.838, 16.118], [-7.484, 6.818, 19.525], [-2.615, 2.175, 17.766], [-2.646, 4.074, 16.257], [-2.585, 4.01, 19.505], [-4.21, 4.978, 17.869], [-4.27, 6.79, 16.23], [-4.206, 6.862, 19.52], [-5.362, 0.969, 13.95], [-2.694, 1.876, 14.134], [0.034, 2.795, 13.939], [-5.411, -1.824, 13.893], [-2.679, -0.97, 13.85], [0.023, -0.013, 13.973], [-6.735, 1.867, 11.611], [-4.041, 2.8, 11.611], [-1.347, 3.733, 11.611], [-6.735, -0.933, 11.611], [-4.041, 0.0, 11.611], [-1.347, 0.933, 11.611], [0.0, 0.0, 9.277], [-5.388, -1.867, 9.277], [-2.694, -0.933, 9.277], [0.0, 2.8, 9.277], [-5.388, 0.933, 9.277], [-2.694, 1.867, 9.277], [-1.347, 0.933, 7.016], [-6.735, -0.933, 7.016], [-4.041, 0.0, 7.016], [-1.347, 3.733, 7.016], [-6.735, 1.867, 7.016], [-4.041, 2.8, 7.016]]}}, {"contact_thickness": "5 planes", "contact_strains": [0.0011, -0.0191], "area_A2": 45.26, "weight": 0.5, "values": {"electron_barrier_eV": 0.681, "hole_barrier_eV": 1.249, "work_function_of_slab_underside_eV": 4.989, "vacuum_level_change_on_adding_sheet_eV": -1.028, "rigid_work_of_separation_J_per_m2": 1.79, "spacing_between_outer_planes_A": 2.237}, "largest_force_eV_per_A": 0.03, "structure_from_learned_potential": {"cell_A": [[0.0, 5.6, 0.0], [-8.082, -2.8, 0.0], [0.0, 0.0, 28.868]], "symbols": ["W", "S", "Se", "W", "S", "Se", "W", "S", "Se", "W", "S", "Se", "W", "S", "Se", "Ta", "Ta", "Ta", "Ta", "Ta", "Ta", "Ta", "Ta", "Ta", "Ta", "Ta", "Ta", "Ta", "Ta", "Ta", "Ta", "Ta", "Ta", "Ta", "Ta", "Ta", "Ta", "Ta", "Ta", "Ta", "Ta", "Ta", "Ta", "Ta", "Ta"], "positions_A": [[-9.552, 0.259, 20.21], [-9.609, 2.063, 18.599], [-9.546, 2.143, 21.868], [-6.33, 0.241, 20.124], [-6.301, 2.138, 18.45], [-6.333, 2.124, 21.783], [-7.961, 3.057, 20.116], [-7.985, 4.949, 18.602], [-7.915, 4.903, 21.848], [-3.11, 0.244, 20.182], [-3.068, 2.118, 18.672], [-3.128, 2.128, 21.865], [-4.714, 3.09, 20.132], [-4.687, 4.957, 18.5], [-4.737, 4.924, 21.848], [-5.383, 0.902, 16.371], [-2.738, 1.892, 16.239], [0.013, 2.783, 16.216], [-5.363, -1.89, 16.304], [-2.667, -0.909, 16.327], [0.006, 0.009, 16.517], [-6.735, 1.867, 14.015], [-4.041, 2.8, 14.015], [-1.347, 3.733, 14.015], [-6.735, -0.933, 14.015], [-4.041, 0.0, 14.015], [-1.347, 0.933, 14.015], [0.0, 0.0, 11.639], [-5.388, -1.867, 11.639], [-2.694, -0.933, 11.639], [0.0, 2.8, 11.639], [-5.388, 0.933, 11.639], [-2.694, 1.867, 11.639], [-1.347, 0.933, 9.234], [-6.735, -0.933, 9.234], [-4.041, 0.0, 9.234], [-1.347, 3.733, 9.234], [-6.735, 1.867, 9.234], [-4.041, 2.8, 9.234], [-2.694, 1.867, 7.0], [0.0, 2.8, 7.0], [-5.388, 0.933, 7.0], [-2.694, -0.933, 7.0], [0.0, 0.0, 7.0], [-5.388, -1.867, 7.0]]}, "structure_after_dft": {"cell_A": [[0.0, 5.6, 0.0], [-8.082, -2.8, 0.0], [0.0, 0.0, 28.868]], "symbols": ["W", "S", "Se", "W", "S", "Se", "W", "S", "Se", "W", "S", "Se", "W", "S", "Se", "Ta", "Ta", "Ta", "Ta", "Ta", "Ta", "Ta", "Ta", "Ta", "Ta", "Ta", "Ta", "Ta", "Ta", "Ta", "Ta", "Ta", "Ta", "Ta", "Ta", "Ta", "Ta", "Ta", "Ta", "Ta", "Ta", "Ta", "Ta", "Ta", "Ta"], "positions_A": [[-9.606, 0.318, 20.224], [-9.673, 2.126, 18.579], [-9.6, 2.2, 21.877], [-6.373, 0.272, 20.15], [-6.329, 2.175, 18.403], [-6.394, 2.171, 21.794], [-8.017, 3.111, 20.113], [-8.041, 5.016, 18.615], [-7.978, 4.947, 21.856], [-3.186, 0.267, 20.198], [-3.127, 2.153, 18.681], [-3.184, 2.166, 21.877], [-4.764, 3.142, 20.152], [-4.741, 4.984, 18.476], [-4.796, 4.963, 21.887], [-5.376, 0.916, 16.332], [-2.728, 1.907, 16.253], [0.015, 2.763, 16.206], [-5.356, -1.877, 16.3], [-2.661, -0.903, 16.295], [0.001, 0.011, 16.496], [-6.735, 1.867, 13.976], [-4.041, 2.8, 13.976], [-1.347, 3.733, 13.976], [-6.735, -0.933, 13.976], [-4.041, 0.0, 13.976], [-1.347, 0.933, 13.976], [0.0, 0.0, 11.634], [-5.388, -1.867, 11.634], [-2.694, -0.933, 11.634], [0.0, 2.8, 11.634], [-5.388, 0.933, 11.634], [-2.694, 1.867, 11.634], [-1.347, 0.933, 9.287], [-6.735, -0.933, 9.287], [-4.041, 0.0, 9.287], [-1.347, 3.733, 9.287], [-6.735, 1.867, 9.287], [-4.041, 2.8, 9.287], [-2.694, 1.867, 7.027], [0.0, 2.8, 7.027], [-5.388, 0.933, 7.027], [-2.694, -0.933, 7.027], [0.0, 0.0, 7.027], [-5.388, -1.867, 7.027]]}}], "notes_on_the_results": {"notes": ["the sheet is polar, so its ionisation energy and affinity are those of the side that faces the contact; on the free sheet's far side the vacuum level differs from that side's by −0.71 eV, in r²SCAN", "the sheet is chemically bound, by over 1 J/m², so mixed states may lie in its gap, and the barriers only say where the free sheet's edges would lie"]}, "run_times": ["starting structure from the learned potential PET-MAD, 2 runs (39 to 45 atoms): 41 to 58 s each on 16 vCPUs (AMD EPYC).", "r²SCAN+rVV10 relaxation in our DFT code, 2 runs (39 to 45 atoms): 200 to 264 s each on 16 vCPUs (Intel Xeon).", "r²SCAN+rVV10 single point in our DFT code, 2 runs (39 to 45 atoms): 103 to 185 s each on 16 vCPUs (Intel Xeon).", "r²SCAN+rVV10 single points on the whole and its two parts in our DFT code, 2 runs (39 to 45 atoms): 143 to 168 s each on 16 vCPUs (Intel Xeon)."]}